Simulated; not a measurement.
{"film": "amorphous In–Ga–Zn oxide (In:Ga:Zn = 4:1:1)", "defect": "one added H", "method": "Plane-wave PAW DFT in VASP 6.6.1, with the potentials In_d, Ga_d_GW, Zn, O and H, at 450 eV, in a periodic amorphous cell of about 72 metal atoms, made self-consistent at the one k-point (¼, ¼, ¼). Each run begins with a rough one in PBEsol, which in a charged cell gives a BRMIX warning, as it starts from neutral atoms. Every run is a single point at a structure that r²SCAN relaxed in our DFT code, in a cell that a learned potential had quenched. A defect's structure is a minimum from a search about one site. It needn't be the lowest there, nor its charge the stable one. The cell has one defect for about 100 O, and a uniform background cancels any charge. Its O are matched to the perfect film's by the least movement, which also names any vacant site, and a distance from the defect is from the nearest of that site and its H. r²SCAN and LAK are meta-GGAs, and HSE06 is a screened hybrid. A quadrupole coupling, as NMR sees it, is C_Q = eQV_zz/h, where V_zz is the largest principal value in size of the electric field gradient at the nucleus, with the atoms at rest and no spin. η is that tensor's asymmetry, from 0 to 1, and near 1 the sign of C_Q means little. Q is 2.85783 for ²H, −25.58 for ¹⁷O, 772 for ¹¹⁵In, 107 for ⁷¹Ga and 122 for ⁶⁷Zn, in mb (Pyykkö, Mol. Phys. 116, 1328, 2018), the last good to 8%. The cores are frozen, so their polarisation is left out. The atoms described are any H, any hydroxyl's O, the nearest metal to any H on metal and, where electrons are trapped, the nearby metal or pair of metals whose spheres gain most s electrons in r²SCAN. Beside an H, those must also match the metals that hold the electrons in our DFT code. If that leaves no O or no metal, the most changed one is added, which is that within 4 Å whose 1s level the defect moves most, up or down. In, Ga and Zn count as bonded to O within 2.65, 2.35 and 2.5 Å, and to H within 2.45, 2.2 and 2.25, and H to O within 1.3.", "film's_making": "The film is modelled by 7 cubic, periodic and stoichiometric cells of 174 atoms, with no surface and no hydrogen of their own. A learned potential cooled each from a melt, at 10 K/ps from 1,900 to 700 K, at no pressure. 1 more of this film's cells was dropped for beginning to crystallise. r²SCAN relaxed the cells to zero pressure, though a cube keeps a shear stress of about 1 GPa, and aged them: it put a vacancy (neutral, and +2) or a proton at each O, or a hydride beside each metal atom, relaxed, undid that and relaxed again, and kept any form that was over 0.04 eV lower with no O–O or metal–metal bond. A wider search can still find lower ones. A sputtered or ALD film isn't made so, and its structure may differ.", "known_errors": "Against PySCF's r²SCAN with all electrons in 11 small molecules, the gradients at In, Ga and Zn were on average 10 to 12% too small with the usual potentials, and 2 to 4% with semicore ones, which free the next s and p shells. With either they were about 4% too small at O, and 3% too large at H. In four cells of amorphous InGaZnO₄, semicore potentials raised In's by 10%, Ga's by 9% and Zn's by 4%. No value here is corrected for that. In five defects' cells with the usual potentials, a cutoff of 600 eV or four k-points moved an element's in r²SCAN by under 1% on average. No larger cell was tried, and no second code has repeated a film.", "lab_check": "Against seven measured couplings of Zn, Ga and O in crystalline oxides and hydroxides, r²SCAN's median miss was 20%, which misses our bar of 15%, LAK's 20% and HSE06's 18%. r²SCAN's were 20 to 26% too small at three Ga, 43% at the one Zn, and up to 17% too large at three O. With semicore potentials, which we tried afterwards, its median miss was 18%. We found none at In or H, or in a film.", "series": "Quadrupole couplings: added H atoms in amorphous In–Ga–Zn oxide (In:Ga:Zn = 4:1:1)", "cell": {"name": "cell 7, site 169", "atoms_with_no_defect": "In48 Ga12 Zn12 O102", "side_Å": 13.24, "film's_density_g/cm³": 6.37}, "charge": "−1", "hydrogen_is": "a hydroxyl", "atoms_within_4_Å_of_the_defect_or_described_below,_by_their_numbers_in_this_cell,_xyz_in_Å": "H 174: 0.00 0.00 0.00; O 120: -0.55 -0.79 -0.11; Ga 50: 0.59 -2.15 -0.84; O 169: 1.39 1.80 -0.93; In 46: -1.68 -0.90 1.86; In 45: 1.85 1.58 1.15; O 152: -1.25 1.06 2.28; O 92: 2.00 -1.24 -1.54; In 10: -2.48 0.48 -1.32; O 167: -0.72 1.07 -2.58; O 132: -2.01 2.28 -0.33; In 33: 1.27 0.35 -2.77; O 138: 0.13 -1.55 2.79; In 1: -0.38 2.89 -1.46; O 170: -3.23 0.00 0.65; O 148: 1.10 -3.30 0.45; O 85: -2.62 -1.42 -2.14; In 29: 1.69 -0.19 3.37; O 153: -0.23 -3.11 -2.16; O 154: 1.04 3.45 1.64; In 17: -3.07 2.07 1.50", "about_this_form": ["Its H is bonded as at charge +1, and metals nearby trap the two further electrons. Except in Ga-rich films with no In, such forms nearly always lie over their site's form at +1 in HSE06, even with the Fermi level at the conduction edge.", "The film doesn't go back once this defect is undone, so its changes include a lasting rearrangement."], "nuclei": [{"nucleus": "²H of atom 174", "is": "a hydroxyl's H", "neighbours_(and_how_many_O_each_metal_has)": "nearest O at 0.970 and 2.46 Å; its O has Ga at 1.91 Å (4 O), In at 2.28 Å (5 O), In at 2.61 Å (6 O)", "C_Q_MHz": {"r²SCAN": 0.293, "LAK": 0.293, "HSE06": 0.294}, "η": {"r²SCAN": 0.05, "LAK": 0.05, "HSE06": 0.05}}, {"nucleus": "¹⁷O of atom 120", "is": "a hydroxyl's O", "neighbours_(and_how_many_O_each_metal_has)": "Ga at 1.91 Å (4 O), In at 2.28 Å (5 O), In at 2.61 Å (6 O); H at 0.970 Å", "from_the_defect_Å": 0.97, "in_the_perfect_film": "Ga at 1.86 Å (4 O), In at 2.16 Å (5 O), In at 2.35 Å (6 O), In at 2.44 Å (6 O)", "moved_from_there_Å": 0.19, "in_the_perfect_film_in_r²SCAN": {"C_Q_MHz": -2.59, "η": 0.87}, "C_Q_MHz": {"r²SCAN": -6.72, "LAK": -7.02, "HSE06": -6.69}, "η": {"r²SCAN": 0.77, "LAK": 0.69, "HSE06": 0.8}}, {"nucleus": "¹¹⁵In of atom 45", "is": "a metal with a share of the trapped electrons", "neighbours": "O at 2.09, 2.13 and 2.16 Å; nearest metal In at 2.85 Å", "from_the_defect_Å": 2.69, "in_the_perfect_film": "O at 2.06, 2.17, 2.18, 2.21, 2.22 and 2.44 Å; nearest metal In at 3.06 Å", "moved_from_there_Å": 1.38, "s_electrons_gained_in_r²SCAN": 0.18, "in_the_perfect_film_in_r²SCAN": {"C_Q_MHz": 170, "η": 0.98}, "C_Q_MHz": {"r²SCAN": -316, "LAK": -325, "HSE06": -335}, "η": {"r²SCAN": 0.57, "LAK": 0.55, "HSE06": 0.57}}, {"nucleus": "¹¹⁵In of atom 29", "is": "a metal with a share of the trapped electrons", "neighbours": "O at 2.09, 2.11 and 2.15 Å; nearest metal In at 2.85 Å", "from_the_defect_Å": 3.78, "in_the_perfect_film": "O at 2.03, 2.05, 2.07 and 2.10 Å; nearest metal Ga at 3.38 Å", "moved_from_there_Å": 0.29, "s_electrons_gained_in_r²SCAN": 0.07, "in_the_perfect_film_in_r²SCAN": {"C_Q_MHz": 201, "η": 0.64}, "C_Q_MHz": {"r²SCAN": -197, "LAK": -207, "HSE06": -209}, "η": {"r²SCAN": 0.91, "LAK": 0.85, "HSE06": 0.9}}], "other_atoms_within_4_Å": {"columns": "the atom (and its neighbours), its distance from the defect in Å, C_Q in MHz in the perfect film in r²SCAN, the same here in r²SCAN, LAK and HSE06, and η here in r²SCAN", "rows": ["Ga 50 (4 O) 2.38 6.8 14.6 14.8 15.2 0.23", "O 169 (In4) 2.46 2.28 2.76 2.58 2.88 0.57", "In 46 (5 O) 2.66 291 374 370 394 0.70", "O 152 (In3, was In4) 2.81 2.01 -2.60 -2.34 -2.80 0.86", "O 92 (In2Ga) 2.82 5.30 5.15 4.76 5.43 0.35", "In 10 (6 O) 2.85 -123 -285 -282 -300 0.62", "O 167 (In4) 2.89 2.65 -2.64 -2.55 -2.71 0.71", "O 132 (In4) 3.05 -2.11 3.17 2.93 3.35 0.34", "In 33 (5 O) 3.06 -184 -229 -228 -244 0.50", "O 138 (In2Ga) 3.20 5.39 5.35 4.88 5.60 0.47", "In 1 (6 O) 3.26 -102 121 121 126 0.21", "O 170 (In4) 3.30 -1.55 -1.85 -1.69 -2.01 0.88", "O 148 (InGaZn) 3.51 2.97 3.28 2.99 3.48 0.57", "O 85 (In3, was In4) 3.67 2.72 3.54 3.33 3.67 0.07", "O 153 (InGaZn) 3.79 4.90 5.11 4.78 5.32 0.21", "O 154 (In2Ga) 3.96 5.73 4.57 4.18 4.78 0.27", "In 17 (6 O) 3.99 217 181 177 190 0.07"]}, "run_times": ["r²SCAN ground state, with core levels and field gradients, in VASP, 2 runs (174 to 175 atoms): 529 to 1,094 s each on 16 vCPUs (AMD EPYC, Intel Xeon).", "LAK ground state, with core levels and field gradients, in VASP (175 atoms): 996 s on 16 vCPUs (AMD EPYC).", "HSE06 ground state, with core levels and field gradients, in VASP (175 atoms): 3,608 s on 16 vCPUs (Intel Xeon)."]}